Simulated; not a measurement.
{"formula": "Sr2BiPuO6", "space_group": "C2/m", "property": "band gap", "method": {"name": "HSE06, without phonons or spin–orbit coupling", "program": "dft", "known_error": "We have no test on such magnets, and in our tests on four magnetic dioxides of actinides HSE06 missed the measured gap by 0.3 eV on average."}, "notes": ["Whether the gap is direct is judged in the zone of the magnetic cell, which is twice as large as the crystal's primitive cell and folds its bands.", "Spin–orbit coupling, which is left out, splits a partly filled f shell, and may change this gap markedly.", "The remaining notes are on the crystal's structure and ground state.", "A partly filled 5f shell has several states in r²SCAN, and a calculation can end in one that is up to 0.1 eV per atom above the lowest, with another gap and another ranking of the magnetic orders.", "r²SCAN puts the filled 5f levels of plutonium too high and the empty ones too low, so the real gap may be much wider than r²SCAN's, as it was by 1.5 to 2 eV in our tests of three dioxides.", "r²SCAN can choose the wrong magnetic order, or give one to a crystal that really has none."], "caution": "The crystal's structure or ground state is in some doubt; see the notes after the results.", "structure": {"cell": {"a": 10.474, "b": 6.089, "c": 6.095, "beta": 125.06}, "sites": [["Sr", "4i", 0.2489, 0, 0.7254], ["Bi", "2a", 0, 0, 0], ["Pu", "2d", 0, 0.5, 0.5], ["O", "4i", 0.2641, 0, 0.1496], ["O", "8j", 0.0668, 0.2578, 0.3288]], "relaxed_in": "r²SCAN", "starting_structure": "a calculated one, made by putting other elements into a structure from the Materials Project or the Crystallography Open Database and relaxing it with the learned potential PET-OMat"}, "values": {"band_gap_eV": 2.36, "gap_type": "indirect, but nearly direct", "least_direct_gap_eV": 2.38, "band_gap_with_spin_orbit_eV": null}, "ground_state": {"method": "r²SCAN", "program": "dft", "energy_above_hull_meV_per_atom": 59, "band_gap_eV": 1.28, "band_gap_with_spin_orbit_eV": 1.15, "magnetic_order": "antiferromagnetic"}, "notes_on_the_results": {"notes": ["HSE06 with spin–orbit coupling isn't set up here for magnets. The change that the coupling makes in r²SCAN would leave a gap of 2.23 eV, but what it does to this partly filled shell there needn't hold in HSE06.", "The remaining notes are on the crystal's structure and ground state.", "The ground state's moments on plutonium are the spins alone, without the orbital moments that spin–orbit coupling brings. The real moments on plutonium, and their order, may be quite different, or they may vanish."]}, "run_times": {"this_property": ["HSE06 single point with band energies, with its SCF unconverged, 2 runs (20 atoms, 24 k-points, bands at 4 k-points, spin-polarised): 1.8 to 3.0 min each on 16 vCPUs (Intel Xeon).", "HSE06 single point with band energies, 2 runs (20 atoms, 24 k-points, bands at 4 k-points, spin-polarised): 42 to 46 min each on 16 vCPUs (Intel Xeon).", "PBEsol+U single point, 2 runs (20 atoms, 12 k-points, spin-polarised): 24 to 82 s each on 4 vCPUs (Intel Xeon).", "PBEsol+U search for the lowest filling of the orbitals (20 atoms, 12 k-points, spin-polarised, light settings): 2.0 min on 4 vCPUs (Intel Xeon).", "Together these used 25 vCPU-hours."]}}